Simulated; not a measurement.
{"formula": "Ta4Nb3Ni6", "space_group": "R-3m", "property": "electric field gradients and quadrupole couplings", "method": {"name": "r²SCAN", "program": "our DFT code", "known_error": "In our tests on 74 crystals, 83 quadrupole couplings of various elements lay typically 10% from the measured ones, and within 25% four times in five, though small ones can be far off."}, "notes": ["The gradients are for atoms at rest. Vzz is the tensor's principal value of largest size. A coupling is the size of eQVzz/h, for the isotope's tabulated quadrupole moment Q (Stone, IAEA, INDC(NDS)-0833, 2021). A site's number counts its element's sites in the structure's order.", "Spin–orbit coupling is left out, which can move the gradients at and beside Ta. In our tests it moved some heavy elements' by next to nothing, and Bi's in Bi₂Se₃ by over half.", "The gradient at Ni is less sure than the known error says. In our repeats of gradients over 0.3 × 10²¹ V/m² that passed our other checks, our DFT code's and VASP's sizes differed by over a quarter at 17 of 48 sites of Ni and 12 of 44 of Ir, against 4% of all others."], "caution": "Some of these results are doubtful; see the notes after them.", "values": {"sites": {"Ta1": {"Vzz_1e21_V_per_m2": -15.6, "asymmetry": 0.0, "isotope": "181Ta", "quadrupole_coupling_size_MHz": 1195, "highest_NQR_line_MHz": 256}, "Ta2": {"Vzz_1e21_V_per_m2": 10.1, "asymmetry": 0.0, "isotope": "181Ta", "quadrupole_coupling_size_MHz": 777, "highest_NQR_line_MHz": 167}, "Nb1": {"Vzz_1e21_V_per_m2": -5.81, "asymmetry": 0.0, "Vzz_axis": "along c", "isotope": "93Nb", "quadrupole_coupling_size_MHz": 44.9, "highest_NQR_line_MHz": 7.49}, "Nb2": {"Vzz_1e21_V_per_m2": -3.23, "asymmetry": 0.0, "Vzz_axis": "along c (towards a neighbouring Ta)", "isotope": "93Nb", "quadrupole_coupling_size_MHz": 25.0, "highest_NQR_line_MHz": 4.16}, "Ni": {"Vzz_1e21_V_per_m2": 0.83, "asymmetry": 0.48, "isotope": "61Ni", "quadrupole_coupling_size_MHz": 3.23, "highest_NQR_line_MHz": 1.68}}}, "structure": {"cell": {"a": 4.886, "c": 26.904}, "sites": [["Ta", "6c", 0, 0, 0.1642], ["Ta", "6c", 0, 0, 0.4506], ["Nb", "3a", 0, 0, 0], ["Nb", "6c", 0, 0, 0.3452], ["Ni", "18h", 0.164, 0.836, 0.7458]], "relaxed_in": "r²SCAN", "starting_structure": "a guess, made by putting other elements into another crystal's structure, and relaxing or resizing it with learned potentials"}, "ground_state": {"method": "r²SCAN", "program": "our DFT code", "energy_above_hull_meV_per_atom": 4, "magnetic_order": "none"}, "notes_on_the_results": {"notes": ["By Löwdin's projections, Nb1's d orbitals hold 4.55 electrons, and dxy + dx²−y² − (dxz + dyz)/2 − dz² is +0.07, with z along the axis of Vzz; Nb2's d orbitals hold 4.43 electrons, and dxy + dx²−y² − (dxz + dyz)/2 − dz² is +0.06, with z along the axis of Vzz. These counts move charge from anions to cations, so they compare only between sites with like neighbours, and to about 0.03 electron. A positive imbalance makes Vzz more positive, but uneven p orbitals, which aren't counted, often outweigh it.", "At Ta1, Ta2 and Ni, a coarser mesh of k-points may change the gradient by up to a quarter, or by 0.04 × 10²¹ V/m² where it is small."]}, "run_times": {"this_property": ["Our DFT code, r²SCAN single point with electric field gradients (13 atoms, 1,323 k-points): 16 s on 16 vCPUs (AMD EPYC).", "Our DFT code, r²SCAN single point with electric field gradients (13 atoms, 500 k-points): 26 s on 4 vCPUs (AMD EPYC).", "Our DFT code, r²SCAN single point (13 atoms, 500 k-points): 36 s on 4 vCPUs (AMD EPYC).", "Together these used 8.4 vCPU-minutes."]}}